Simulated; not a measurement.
{"formula": "ZnFeSiO4", "space_group": "Cmcm", "property": "Bader charges", "method": {"name": "r²SCAN+U (U = 2.5 eV on Fe), with Bader's analysis of the density", "program": "our DFT code", "known_error": "In our tests on over 100 crystals, our DFT code's and VASP's mean charges of an element differed by 0.01 e in the median, and by about 0.3 e at most, in perchlorates, where our DFT code's match a calculation with all the electrons."}, "notes": ["A Bader charge is not an oxidation state: in a salt it's usually smaller, and in an alloy it also counts how the atoms share the space.", "Our own script averages the atoms' charges, and gives any maximum of the density on a bond between two like atoms of a non-metal or metalloid to those atoms.", "The remaining notes are on the crystal's structure and ground state.", "In our tests on oxides, the gap in r²SCAN with a U missed measured ones by 0.5 eV on average, and was about as often too wide as too narrow.", "r²SCAN+U can choose the wrong magnetic order, or give one to a crystal that really has none."], "caution": "The crystal's structure or ground state is in some doubt; see the notes after the results.", "structure": {"cell": {"a": 5.743, "b": 8.568, "c": 6.085}, "sites": [["Zn", "4c", 0, 0.3377, 0.25], ["Fe", "4a", 0, 0, 0], ["Si", "4c", 0, 0.6487, 0.25], ["O", "8f", 0, 0.24, 0.5335], ["O", "8g", 0.2234, 0.5276, 0.25]], "relaxed_in": "r²SCAN+U (U = 2.5 eV on Fe)", "starting_structure": "a calculated one from the Alexandria database"}, "values": {"mean_charges_e": {"Zn": 1.33, "Fe": 1.52, "Si": 3.3, "O": -1.54}, "mean_basin_volumes_Å3": {"Zn": 10.2, "Fe": 9.5, "Si": 2.8, "O": 13.1}}, "ground_state": {"method": "r²SCAN+U", "program": "our DFT code", "energy_above_hull_meV_per_atom": 33, "magnetic_order": "antiferromagnetic"}, "notes_on_the_results": {"notes": ["The remaining notes are on the crystal's structure and ground state.", "In rougher runs, whose k-points may differ, another magnetic order lies only 1.7 meV per Fe above the one that is given, and has a gap in r²SCAN+U that is about 0.4 eV narrower."]}, "run_times": {"this_property": ["Our DFT code, r²SCAN+U single point with Bader charges (14 atoms, 294 k-points, spin-polarised): 27 s on 16 vCPUs (AMD EPYC)."]}}